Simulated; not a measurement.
{"property": "XPS core-level shifts at a defect", "host": "α-Al₂O₃", "formula": "Al2O3", "space_group": "R-3c", "defect": "a vacancy of O next to an interstitial H", "symbol": "v_O–H_i(-1)", "charge": -1, "series": ["Core-level shifts of the host's atoms around an interstitial guest next to a vacancy of O in α-Al₂O₃"], "method": "Every value is calculated by DFT, and not measured, in the plane-wave PAW program VASP 6.6.1. The cell has 190 sites, on a lattice from r²SCAN in our DFT code, with one mean-value k-point, a cutoff of 410 eV and the PAW files Al_GW, H and O. The start is the lowest state of this charge in an earlier search of many sites, shapes and spins, in r²SCAN and HSE06. Its relaxation is in the meta-GGA r²SCAN, as a closed shell. That state's bonds, charges and core levels are used to choose at most three atoms, within 5.5 Å of the defect. On that structure, r²SCAN, the screened hybrid HSE06 and the GGA PBEsol give each one's binding energy as the difference of two total energies (ΔSCF), without and with a whole core hole. Its electron leaves the cell, the valence electrons relax, and the atoms and the other core electrons are held. The hole has no spin, and there is no spin–orbit coupling. Such an energy holds a constant of the PAW file, so only its shift is given, from a reference in the same supercell. Our own code aligns each cell with the perfect one by its far atoms' core levels, and takes out the potential of a charged defect's images, as Kumagai and Oba's point charges (Phys. Rev. B 89, 195205) in the crystal's calculated static permittivity. Bader charges are from critic2, with the smooth valence density summed in the whole density's basins, so they can differ from all-electron ones. The warm-ups start from neutral atoms' density, which in a charged cell draws a harmless warning from VASP's mixer (BRMIX).", "definitions": "A positive shift is to a higher binding energy. It's that between two peaks of one sample, with one Fermi level, in the limit of few defects. A defect that moves the Fermi level also moves all the peaks together, which isn't counted. A charged defect's own potential is counted, with no screening by free carriers or by a nearby defect of the other sign. The initial-state part is from the Kohn–Sham core level in the ground state, and the screening part is the rest, which is negative where the electrons screen the hole better than at the reference. The final state is the one that an SCF with a closed shell reached, and there are no satellites, widths or intensities. Few atoms lie beside a dilute defect, so a shift doesn't show that its peak could be seen. A small v is a vacancy.", "lab_check": "This method missed its lab check, whose mark was a mean miss of 25%. On 36 shifts of a host's atom with one or two known bonds changed, r²SCAN's mean miss was 0.63 eV, or 56% of the measured shifts' mean size (59% in HSE06 and 52% in PBEsol). Of the 34 that were measured at 0.3 eV or more, it gave 33 the right sign and 1 almost no shift, but it gave the smaller shift of Si–H in silicon the wrong sign. All are lines of O, C, Si, Ge or As, so no metal's line was checked, and none was measured at a lone defect in a bulk crystal. They are of the same bond at a surface, at an interface or in a film, where its strain, screening and charge differ. Our shift was too large in 13 of the 14 where our defect was charged (mostly O–H), and too small in 15 of the 22 where it was neutral. On 6 shifts between two forms of a guest, mostly in heavily doped or implanted samples, r²SCAN's mean miss was 2.55 eV (89%), with every sign right. Most of that miss is from two shifts in SiO₂ between forms of opposite charge, which it made about 2.5 times too large.", "known_error": "In our tests in r²SCAN, a cell about twice as large moved 35 shifts at 16 charged defects by a mean 0.02 eV (1.5% of their mean size) and at most 0.08, and 12 shifts at 6 neutral ones by a mean 0.04 eV (6%) and at most 0.15, at a deep defect in silicon. A cutoff of 600 eV with harder PAW files for the light elements moved 20 shifts by a mean 0.01 eV (0.7%). Like atoms' core levels in the perfect cells differ by up to 0.04 eV, and mostly by under 0.01, so a shift of under 0.1 eV means little. Searching 61 defects again, with three times the random moves, found a lower state at 7 of their 183 stable charges (4%).", "notes": ["H has no core level.", "In our tests on a few gas molecules, the frozen core of this PAW file for Al put two Al 2p shifts a mean 0.15 eV (12%) off all-electron ΔSCF's in PySCF."], "lines": [{"line": "Al 2p", "atom": "Al2", "which": "the Al whose bonds the defect changes most, or one of several such, which is on or near a site of its own, 1.4 Å from the nearest part of the defect", "neighbours_in_r²SCAN": "1 H at 1.78 Å and 4 O at 1.92 to 2.14 Å", "Bader_charge_in_r²SCAN_e": 1.34, "against": "the line of Al in the perfect crystal", "shift_eV": {"r²SCAN": -1.22, "HSE06": -1.12, "PBEsol": -1.11}, "agreement_between_methods": "The three methods agree on the sign. They span 0.11 eV, or 10% of their mean size.", "parts_in_r²SCAN_eV": {"initial_state": -0.57, "screening": -0.65}, "alignment_and_images_included_in_r²SCAN_eV": -0.35, "reference_sites_in_r²SCAN": [{"neighbours": "6 O at 1.86 to 1.97 Å", "Bader_charge_e": 2.51}]}, {"line": "O 1s", "atom": "O18", "which": "the O whose bonds the defect changes most, or one of several such, which is on or near a site of its own, 3.9 Å from the nearest part of the defect", "neighbours_in_r²SCAN": "3 Al at 1.79 to 1.89 Å", "Bader_charge_in_r²SCAN_e": -1.65, "against": "the line of O in the perfect crystal", "shift_eV": {"r²SCAN": -1.1, "HSE06": -1.1, "PBEsol": -1.06}, "agreement_between_methods": "The three methods agree on the sign. They span 0.04 eV, or 4% of their mean size.", "parts_in_r²SCAN_eV": {"initial_state": -1.11, "screening": 0.01}, "alignment_and_images_included_in_r²SCAN_eV": -0.33, "reference_sites_in_r²SCAN": [{"neighbours": "4 Al at 1.86 to 1.97 Å", "Bader_charge_e": -1.67}]}, {"line": "Al 2p", "atom": "Al3", "which": "of the Al at and around the defect, the one with the largest initial-state shift, which is on or near a site of its own, 1.5 Å from the nearest part of the defect", "neighbours_in_r²SCAN": "1 H at 1.53 Å and 5 O at 1.87 to 2.01 Å", "Bader_charge_in_r²SCAN_e": 2.46, "against": "the line of Al in the perfect crystal", "shift_eV": {"r²SCAN": -1.21, "HSE06": -1.2, "PBEsol": -1.18}, "agreement_between_methods": "The three methods agree on the sign. They span 0.03 eV, or 3% of their mean size.", "parts_in_r²SCAN_eV": {"initial_state": -0.92, "screening": -0.29}, "alignment_and_images_included_in_r²SCAN_eV": -0.35, "reference_sites_in_r²SCAN": [{"neighbours": "6 O at 1.86 to 1.97 Å", "Bader_charge_e": 2.51}]}], "structure_in_r²SCAN": {"shape": "One H lies between the sites, with 2 Al at 1.53 to 1.78 Å. A 4-fold site of O is empty, 1.19 Å from the H.", "largest_force_eV_per_Å": 0.03, "triplet_above_the_closed_shell_at_this_structure_and_k_point_eV": 2.28, "nearest_and_most_shifted_atoms": {"columns": "atom, x, y and z (Å from the defect's middle), Bader charge (e), and initial-state shift (eV; Al 2p and O 1s) from its own site in the perfect crystal, or for one of the defect's own atoms from its reference", "rows": ["H1 -0.421 -0.354 -0.225 -0.82 –", "Al2 -0.276 1.421 -0.313 +1.34 -0.57", "Al3 -0.625 -1.146 1.069 +2.46 -0.92", "Al4 1.840 0.401 1.474 +2.35 -0.80", "Al5 1.945 0.428 -1.067 +2.41 -0.83", "O6 -1.243 0.474 -1.967 -1.67 -0.61", "O7 -2.363 -1.004 0.314 -1.68 -0.84", "O8 0.230 -2.596 0.248 -1.68 -0.41", "O9 1.163 -1.113 -1.911 -1.67 -0.37", "O10 2.622 -0.909 0.213 -1.70 -0.31", "O11 0.922 -1.020 2.339 -1.69 -0.27", "O12 -2.102 1.554 0.252 -1.68 -0.24", "Al13 -0.489 -1.003 -2.749 +2.51 -0.36", "O14 0.999 1.736 -1.982 -1.70 -0.64", "Al15 -2.859 0.349 -1.085 +2.51 -0.28", "O16 2.772 1.699 0.244 -1.71 -0.79", "Al17 -0.506 1.753 -3.180 +2.51 -0.66", "O18 -1.249 3.034 -2.013 -1.65 -1.11"]}, "primitive_cell_Å": ["-4.7596 0.0000 0.0000", "2.3798 -4.1219 0.0000", "-2.3798 1.3740 4.3321"], "supercell_matrix": [[-2, -3, -1], [0, 2, -1], [3, 0, -1]], "nearest_image_Å": 12.7}, "run_times": ["r²SCAN relaxation in VASP, with core levels and a triplet's single point (190 atoms): 410 s on 16 vCPUs (Intel Xeon).", "r²SCAN relaxation of the perfect cell in VASP, with core levels and Bader charges (190 atoms): 284 s on 16 vCPUs (AMD EPYC).", "r²SCAN single point in VASP, and its Bader charges in critic2, 2 runs (190 atoms): 226 to 235 s each on 16 vCPUs (AMD EPYC).", "r²SCAN single points without a core hole and with each, in VASP, from a semilocal warm-up, 3 runs (190 atoms): 305 to 791 s each on 16 vCPUs (AMD EPYC).", "HSE06 single point without a core hole, in VASP, from a semilocal warm-up, 2 runs (190 atoms): 615 to 979 s each on 16 vCPUs (AMD EPYC, Intel Xeon).", "HSE06 single point with a core hole, in VASP, from a semilocal warm-up, 5 runs (190 atoms): 781 to 1,133 s each on 16 vCPUs (AMD EPYC, Intel Xeon).", "PBEsol single points without a core hole and with each, in VASP, from a semilocal warm-up, 3 runs (190 atoms): 177 to 545 s each on 16 vCPUs (AMD EPYC).", "PBEsol single point without a core hole, in VASP, from a semilocal warm-up (190 atoms): 63 s on 16 vCPUs (Intel Xeon)."]}